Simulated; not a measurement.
{"formula": "Li3PuO4", "space_group": "I4/mmm", "property": "refractive index and optical absorption", "method": {"name": "r²SCAN by independent particles, moved to HSE06's gap, without excitons, local fields, phonons or spin–orbit coupling", "program": "dft", "known_error": "We have no test on magnets, and in our tests on 54 other crystals with direct gaps over 1.2 eV, it missed the refractive index measured below the gap by 3% on average."}, "notes": ["Spin–orbit coupling, which is left out, splits a partly filled f shell, and may change the gap and this spectrum markedly.", "The onsets share the error of HSE06's gap. We have no test on such magnets, and in our tests on four magnetic dioxides of actinides HSE06 missed the measured gap by 0.3 eV on average.", "The remaining notes are on the crystal's structure and ground state.", "A partly filled 5f shell has several states in r²SCAN, and a calculation can end in one that is up to 0.1 eV per atom above the lowest, with another gap and another ranking of the magnetic orders.", "r²SCAN puts the filled 5f levels of plutonium too high and the empty ones too low, so the real gap may be much wider than r²SCAN's, as it was by 1.5 to 2 eV in our tests of three dioxides.", "r²SCAN can choose the wrong magnetic order, or give one to a crystal that really has none."], "caution": "Some of these results are doubtful; see the notes after them.", "structure": {"cell": {"a": 4.463, "c": 8.267}, "sites": [["Li", "2a", 0, 0, 0], ["Li", "4d", 0, 0.5, 0.25], ["Pu", "2b", 0, 0, 0.5], ["O", "4c", 0, 0.5, 0], ["O", "4e", 0, 0, 0.2632]], "relaxed_in": "r²SCAN", "starting_structure": "a calculated one from the Alexandria database"}, "values": {"refractive_index_at_long_wavelengths": 2.03, "electronic_permittivity": 4.11, "refractive_index_at_589_nm": 2.09, "refractive_index_at_589_nm_by_polarisation": {"across c": 2.05, "along c": 2.17}, "birefringence_at_long_wavelengths": 0.196, "birefringence_at_589_nm": 0.21, "abbe_number": 19, "onset_of_direct_absorption_at_1_per_μm_eV": 3.34, "onset_above_band_gap_eV": 0.55, "onset_of_direct_absorption_at_10_per_μm_eV": 3.55, "direct_absorption_at_589_nm_per_μm": 0, "efficiency_of_an_ideal_solar_cell_0.5_μm_thick_by_direct_absorption_percent": 1.5}, "ground_state": {"method": "r²SCAN", "program": "dft", "energy_above_hull_meV_per_atom": 0, "magnetic_order": "antiferromagnetic"}, "notes_on_the_results": {"notes": ["Every transition is moved up by 2.05 eV, which makes the least direct gap 3.22 eV, as in HSE06. The band gap in HSE06 is 2.79 eV, and without phonons nothing is absorbed between the two.", "The transition across r²SCAN's least direct gap is forbidden or nearly so: its Kane energy 2|p|²/m is under 0.01 eV. No transition at that point up to 3.0 eV higher has a mean Kane energy of 1 eV.", "Some polarisation reaches 1 per μm at 3.32 eV, and each has done so by 3.49 eV. But they don't all reach it at once until 4.37 eV. By axis, it is first reached at 3.34 eV across c and 3.33 eV along c.", "Up to 10 eV, the mean ε₂, smoothed by 0.1 eV, has peaks of 2.7 at 3.7 eV, 2.0 at 5.6 eV and 5.3 at 7.8 eV.", "Sunlight (AM1.5G) offers 3.2 mA/cm² above the band gap of 2.79 eV, of which a film 500 nm thick on a mirror, with no reflection at its front, absorbs 0.7 by direct transitions. With only the radiative loss of a perfect absorber with that gap, a film's efficiency would be 1.5%. With so indirect a gap a real film also absorbs with a phonon's help, as silicon does, and could be far more efficient. That is as uncertain as the absorption near the edge.", "The shift exceeds the gap that it corrects, so the strength of the absorption near the edge is uncertain. Where that absorption is strong, the index is uncertain too, even at long wavelengths. In a magnet one shift for all transitions is crude, and those within an ion's own shell, which colour many such crystals, are missing. Its magnetic order, with its orbitals, has less symmetry than the given structure, and so adds to any difference between polarisations. Domains, or warmth, would average that part out. With Pu, spin–orbit coupling could lower the edge by anything from almost nothing to about 1.2 eV, and no value from this spectrum is corrected for that. If p, d or f levels of Pu form a band edge, spin–orbit coupling mixes them, which can brighten a weak or forbidden transition, though not one that parity forbids, and can shrink the spread between polarisations. r²SCAN misplaces the f levels of Pu, so the transitions from or to them are unreliable.", "The order of its spins splits polarisations that the given structure makes alike, so the spread of the onsets is unsure, and the birefringence may owe something to that order.", "The remaining notes are on the crystal's structure and ground state.", "The ground state's moments on plutonium are the spins alone, without the orbital moments that spin–orbit coupling brings. The real moments on plutonium, and their order, may be quite different, or they may vanish."]}, "run_times": {"this_property": ["HSE06 single point with band energies, 2 runs (16 atoms, 60 k-points, bands at 5 k-points, spin-polarised): 4.5 to 5.2 min each on 16 vCPUs (Intel Xeon).", "PBEsol+U single point, 4 runs (16 atoms, 24 k-points, spin-polarised): 10 to 20 s each on 4 vCPUs (Intel Xeon), summing to 61 s.", "PBEsol+U search for the lowest filling of the orbitals (16 atoms, 24 k-points, spin-polarised, light settings): 47 s on 4 vCPUs (Intel Xeon).", "r²SCAN single point with independent-particle optics, 2 runs (16 atoms, 288 k-points, spin-polarised): 57 s (1 k-point for the optics, 44 empty bands) and 7.8 min (64 empty bands, k·p interpolation between the k-points) on 16 vCPUs.", "Together these used 5.0 vCPU-hours."]}}